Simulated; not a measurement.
{"formula": "AgMg2GaTe4", "space_group": "I-42m", "property": "Seebeck coefficient against doping and temperature", "of": {"carriers": "electrons"}, "method": {"name": "Boltzmann equation at a constant relaxation time, on r²SCAN's bands with spin–orbit coupling and without rVV10", "program": "The DFT code and BoltzTraP2 26.3.1"}, "notes": ["BoltzTraP2 interpolated the bands from 161 k-points that symmetry leaves distinct, and misses further points near the edges by about 2 meV.", "Each mass is that of one parabolic band with as many electrons and the same conductivity or Seebeck coefficient.", "The values without an axis are for grains of all orientations side by side.", "While one sign of carrier conducts, the coefficient depends on how the relaxation time changes with energy, and not on its length. The second set of values has scattering in proportion to the density of states, which in doped crystals missed measurements by more, nearly always falling short, and sometimes had the wrong sign.", "The highest power factor is sought among the dopings of 10¹⁷ to 10²¹ per cm³ that give the coefficient the carriers' own sign, and leave the Fermi level within 0.5 eV of the gap.", "Doping only moves the Fermi level in the static crystal's bands, which is crude at 10²¹ per cm³. Phonon drag and polarons are left out, and whether the crystal can be so doped or so heated isn't calculated.", "The remaining notes are on the crystal's structure and ground state.", "r²SCAN+rVV10 puts Cu's and Ag's filled d levels too high, so such a compound's gap is typically 0.6 to 1.1 eV too narrow, and can close.", "With spin–orbit coupling a gap in r²SCAN+rVV10 is usually too narrow, so it needn't be nearer the real one than the gap without."], "caution": "Some of these results are doubtful; see the notes after them.", "structure": {"cell": {"a": 6.403, "c": 12.398}, "sites": [["Ag", "2a", 0, 0, 0], ["Mg", "4d", 0, 0.5, 0.25], ["Ga", "2b", 0, 0, 0.5], ["Te", "8i", 0.2383, 0.2383, 0.3792]], "relaxed_in": "r²SCAN+rVV10", "starting_structure": "a calculated one from the Alexandria database"}, "values": {"net_doping_per_cm3": [1e+18, 1e+19, 1e+20, 1e+21], "seebeck_coefficient_microvolt_per_K": {"300 K": [-401, -221, -84, -34], "600 K": [-522, -328, -159, -63], "900 K": [-599, -402, -219, -86]}, "seebeck_coefficient_with_scattering_by_density_of_states_microvolt_per_K": {"300 K": [-269, -116, -34, 30], "600 K": [-411, -223, -73, 31], "900 K": [-492, -296, -119, 12]}, "seebeck_coefficient_by_axis_microvolt_per_K": {"a": {"300 K": [-402, -223, -86, -39], "600 K": [-526, -332, -164, -70], "900 K": [-606, -409, -226, -94]}, "c": {"300 K": [-398, -217, -79, -16], "600 K": [-512, -317, -145, -35], "900 K": [-580, -383, -198, -55]}}, "conductivity_over_relaxation_time_1e18_per_ohm_m_s": {"300 K": [0.11, 1.0, 8.2, 38], "600 K": [0.083, 0.81, 6.9, 35], "900 K": [0.061, 0.6, 5.4, 30]}, "conductivity_over_relaxation_time_by_axis_1e18_per_ohm_m_s": {"a": {"300 K": [0.11, 1.1, 8.9, 45], "600 K": [0.089, 0.88, 7.6, 41], "900 K": [0.067, 0.67, 6.0, 36]}, "c": {"300 K": [0.096, 0.89, 6.8, 24], "600 K": [0.069, 0.68, 5.6, 21], "900 K": [0.048, 0.47, 4.1, 18]}}, "undoped_seebeck_coefficient_microvolt_per_K": {"900 K": -378}, "undoped_seebeck_coefficient_with_scattering_by_density_of_states_microvolt_per_K": {"900 K": -662}, "undoped_seebeck_coefficient_by_axis_microvolt_per_K": {"a": {"900 K": -426}, "c": {"900 K": -256}}, "undoped_conductivity_over_relaxation_time_1e18_per_ohm_m_s": {"900 K": 0.00034}, "undoped_conductivity_over_relaxation_time_by_axis_1e18_per_ohm_m_s": {"a": {"900 K": 0.00037}, "c": {"900 K": 0.00029}}, "undoped_carriers_of_each_sign_per_cm3": {"900 K": 3900000000000000.0}, "fermi_level_above_the_conduction_band_bottom_eV": {"300 K": [-0.04, 0.03, 0.14, 0.36], "600 K": [-0.17, -0.04, 0.11, 0.33], "900 K": [-0.33, -0.15, 0.05, 0.3]}, "conductivity_mass_in_electron_masses": {"300 K": [0.26, 0.28, 0.34, 0.74], "600 K": [0.34, 0.35, 0.41, 0.82], "900 K": [0.46, 0.47, 0.52, 0.93]}, "seebeck_mass_in_electron_masses": {"300 K": [0.49, 0.53, 0.63, 1.1], "600 K": [0.63, 0.64, 0.71, 1.1], "900 K": [0.75, 0.76, 0.81, 1.0]}, "highest_power_factor_over_relaxation_time_1e10_W_per_m_K2_s": {"300 K": 6.3, "600 K": 18, "900 K": 29}, "doping_at_that_power_factor_per_cm3": {"300 K": 4e+19, "600 K": 2e+20, "900 K": 3e+20}, "seebeck_coefficient_at_that_power_factor_microvolt_per_K": {"300 K": -129, "600 K": -127, "900 K": -150}, "gap_of_these_bands_eV": 1.58}, "ground_state": {"method": "r²SCAN+rVV10", "program": "dft", "energy_above_hull_meV_per_atom": 15, "magnetic_order": "none"}, "notes_on_the_results": {"notes": ["The bands have a gap of 1.58 eV, against a gap of 1.78 eV without spin–orbit coupling.", "Within 0.3 eV of their bottom, the conduction bands have minima at Γ (one valley), at the zone-boundary point k = (0.5, 0.5, 0) (2 valleys, 0.03 eV higher), at the zone-boundary point k = (0, 0, 1) (one valley, with one spin, 0.21 eV higher) and at the zone-boundary point k = (0, 0, 1) (one valley, with one spin, 0.24 eV higher). Here k is in the reciprocal axes of the conventional cell. Valleys with a barrier of under 15 meV between them count as one. Where the coupling parts the spins, a valley that is named for a point may lie beside it.", "The undoped values hang on the gap, and the coefficient above all on the assumption that electrons and holes have the same relaxation time. At 900 K they hold only for a perfect crystal, since a real one's defects can outnumber so few carriers. At 900 K the coefficient can be tens of μV/K off, since the sums count no state over 18 kT from the Fermi level. At 300 and 600 K the gap is too wide for the sums to give them."], "on_the_method": {"known_error": "In our only tests with gaps over 1 eV in r²SCAN, on three oxides and TiCoSb, whose gaps reach 2.2 eV, it fell short of all 14 measured coefficients, typically by a third."}}, "run_times": {"this_property": ["r²SCAN single point, 2 runs (8 atoms): 10 s (36 k-points) and 12 s (147 k-points) on 4 vCPUs (AMD EPYC).", "r²SCAN single point with band energies, 2 runs (8 atoms, 36 k-points): 8 s (bands at 3 k-points) and 14 s (bands at 39 k-points) on 4 vCPUs (AMD EPYC).", "r²SCAN+SOC single point with band energies, 4 runs (8 atoms, 36 k-points): from 14 s (bands at 16 k-points) to 34 s (bands at 91 k-points) on 16 vCPUs, summing to 1.9 min.", "BoltzTraP2, band interpolation and Boltzmann transport (8 atoms, 12 bands, 161 irreducible k-points): 7 s on 4 vCPUs (AMD EPYC).", "BoltzTraP2, band interpolation and search for valleys (8 atoms, 12 bands, 161 irreducible k-points): 5 s on 4 vCPUs (AMD EPYC).", "Together these used 34 vCPU-minutes."]}}